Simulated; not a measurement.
{"material": "amorphous In₆₇Ga₁₇Al₁₆ oxide", "nominal_atomic_percent": {"Al": 6.4, "Ga": 6.8, "In": 26.8, "O": 60.0}, "how_its_cells_were_made": "The learned potential PET-MAD-S 1.6 cooled 6 melts of about 100 atoms (starting temperature 3100 to 3700 K) at 67 to 82 K/ps, with its pressure corrected to DFT's, to 45% of their starting temperature, and then to 300 K in a few ps. VASP, in r²SCAN+rVV10 without spin, then relaxed each glass's atoms and volume at 0 K. Springs kept the hot anions from pairing. So fast a quench leaves more disorder than a real glass has, and the composition may really crystallise or unmix.", "cell": "Number 2 of 6. One cell's values scatter about the glass's.", "atoms_in_the_cell": {"Al": 7, "Ga": 6, "In": 27, "O": 60}, "structure": {"method": "A learned potential's quench, last relaxed in r²SCAN+rVV10 by our DFT code.", "cubic_cell_side_angstrom": 10.797, "positions_angstrom": {"Al": [[3.27, 8.94, 5.19], [7.66, 7.56, 0.55], [1.42, 9.65, 7.64], [3.49, 4.51, 3.16], [8.84, 9.27, 6.3], [7.06, 4.4, 0.13], [9.98, 1.05, 7.93]], "Ga": [[1.45, 2.32, 2.27], [0.42, 5.85, 2.81], [6.77, 5.52, 2.95], [0.54, 8.84, 4.38], [6.39, 9.05, 8.31], [9.46, 2.28, 10.73]], "In": [[7.29, 0.73, 5.6], [2.02, 6.43, 7.44], [3.32, 8.03, 10.09], [10.57, 1.17, 4.91], [6.4, 1.93, 2.49], [5.31, 6.84, 5.56], [8.97, 10.77, 2.24], [4.3, 0.32, 7.98], [7.05, 8.58, 3.39], [6.8, 5.8, 8.2], [10.73, 8.18, 1.09], [1.11, 0.15, 10.22], [9.0, 9.62, 9.6], [4.06, 2.41, 0.37], [3.67, 1.38, 4.98], [4.16, 7.48, 2.47], [6.81, 2.02, 8.54], [9.29, 6.19, 5.6], [1.4, 4.24, 5.21], [9.6, 5.64, 9.57], [5.86, 3.39, 5.46], [5.72, 10.37, 0.42], [2.13, 5.12, 10.77], [4.21, 4.13, 8.17], [9.08, 3.42, 2.84], [2.86, 10.36, 2.07], [1.23, 3.19, 8.33]], "O": [[4.85, 5.61, 3.35], [6.39, 0.0, 7.54], [2.27, 1.02, 3.49], [0.73, 5.09, 9.11], [4.65, 0.96, 1.74], [5.29, 1.21, 9.83], [2.52, 8.88, 3.56], [5.47, 5.03, 6.63], [8.19, 1.79, 1.24], [5.7, 1.46, 4.45], [3.93, 10.39, 5.97], [4.7, 9.35, 9.19], [1.8, 8.2, 8.53], [6.39, 7.19, 1.87], [5.94, 7.51, 7.45], [0.22, 7.63, 3.06], [4.26, 9.09, 1.12], [10.6, 10.36, 3.57], [2.79, 3.66, 1.74], [6.96, 3.76, 3.71], [5.78, 3.5, 1.03], [2.15, 1.2, 0.84], [2.29, 0.22, 8.42], [8.25, 8.8, 7.87], [1.51, 9.47, 5.89], [10.7, 10.23, 8.41], [2.05, 5.43, 3.58], [0.49, 5.81, 6.17], [0.19, 2.1, 6.83], [9.38, 7.58, 10.36], [8.59, 1.05, 9.14], [6.89, 10.47, 2.3], [3.31, 7.34, 5.98], [2.9, 3.34, 9.7], [4.99, 8.42, 4.2], [10.07, 10.39, 0.44], [0.56, 2.86, 3.95], [7.08, 9.01, 10.31], [7.3, 6.55, 4.52], [4.52, 2.26, 7.05], [6.13, 3.98, 9.18], [3.69, 3.44, 4.54], [7.43, 2.56, 6.63], [8.75, 5.69, 7.58], [9.95, 8.19, 5.56], [2.44, 4.22, 7.0], [8.65, 8.47, 1.87], [3.23, 6.6, 0.87], [10.61, 2.77, 1.42], [8.63, 3.82, 10.09], [0.06, 1.9, 9.46], [7.99, 4.92, 1.65], [8.7, 1.54, 3.9], [9.89, 5.09, 3.86], [0.37, 5.9, 0.97], [3.44, 6.01, 9.02], [9.31, 0.21, 6.43], [1.7, 9.16, 0.45], [7.57, 9.54, 5.12], [7.21, 6.13, 10.27]]}}, "density": {"method": "The volume that VASP's r²SCAN+rVV10 gave after the learned potential's quench.", "known_error": "It was 4% from the measured density (root mean square) in 45 oxide glasses and dense films.", "g_per_cm3": 6.16}, "thermal_conductivity": {"method": "Calculated by the harmonic theory of Allen and Feldman, in r²SCAN+rVV10 without spin, by our plane-wave PAW DFT code. That relaxed the cell's atoms again at its volume, to 0.003 eV/Å, and found its force constants by perturbation theory, at 500 eV and Γ. They were interpolated to 4×4×4 wavevectors, with the long-ranged forces of the Born charges. A mode's diffusivity sums its couplings to the others by the heat flux, and we gave that sum's delta function a Gaussian's standard deviation of 1.1 meV, which is four spacings of the lower half of the modes. The modes have Bose–Einstein statistics, and the structure is frozen at every temperature. Anharmonicity, the long free paths of sound waves, any electrons' heat and a film's interfaces are left out.", "known_error": "It usually reads low, and it failed its check on films. For about 55 bulk oxide glasses at room temperature, it gave a median 0.8 of the measured value, and 0.65 to 1.1 for eight in ten. About a quarter of those were measured as diffusivities, which we multiplied by our own heat capacities. For 19 oxide and nitride films the median was 0.8 too, but that range was 0.5 to 1.6, and it predicted the changes between one laboratory's films no better than assuming none. In–Zn and In–Ga–Zn oxides read 0.45 to 0.75, and no oxide of Hf or Zr could be checked. Other temperatures are nearly unchecked, and the cold values can be much lower still, as Si₃N₄'s was at 100 K.", "at_300_k_w_per_m_k": 0.788, "along_x_y_and_z_at_300_k_w_per_m_k": [0.763, 0.793, 0.809], "by_temperature_w_per_m_k": {"100 K": 0.414, "150 K": 0.56, "200 K": 0.665, "250 K": 0.738, "300 K": 0.788, "400 K": 0.85, "500 K": 0.883, "600 K": 0.903}}, "dielectric_response": {"method": "Perturbation theory in r²SCAN+rVV10 by our DFT code, on a shifted 2×2×2 mesh, with the ions' part from the harmonic modes at Γ. One soft mode can dominate that part in a cell.", "known_error": "These weren't themselves checked against measurements. In 356 oxide cells both constants were a median 2% above those of a method in VASP, whose static constant erred by about 25% against measured oxides. That one was 1.6 to 1.8 times too high for five of nine films with much La or Zr, and only 0.4 to 0.6 of the four highest measured constants, those of Nb₂O₅, SrTa₂O₆, LaLuO₃ and a bismuth borate.", "electronic_dielectric_constant": 4.03, "static_dielectric_constant": 14.1, "mean_born_charges_e": {"Al": 2.84, "Ga": 3.04, "In": 3.23, "O": -2.09}}, "run_times": ["r²SCAN+rVV10 relaxation, perturbation theory with a field and Allen–Feldman sums in our DFT code (100 atoms): 594 s on 16 vCPUs (AMD EPYC)."]}